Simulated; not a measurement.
{"formula": "AgZn2Al", "space_group": "Pmm2", "property": "plasma frequency and Fermi velocity", "method": {"name": "r²SCAN", "program": "The DFT code and BoltzTraP2 26.3.1", "known_error": "In our tests on 28 metals, its plasma frequencies missed the measured ones by 13% in the median and were mostly too high, most of all in the magnets Fe and FeSn, at 1.7 and 2.6 times the measured."}, "notes": ["BoltzTraP2 interpolated the bands from 1344 irreducible k-points. The sums over the Fermi surface are at 300 K, without spin–orbit coupling. The plasma frequency is Drude's, unscreened. All electrons are taken to have one mean free path λ, which isn't calculated. Correlations that make electrons heavier are left out."], "structure": {"cell": {"a": 2.849, "b": 4.513, "c": 4.769}, "sites": [["Ag", "1a", 0, 0, 0], ["Zn", "1c", 0.5, 0, 0.499], ["Zn", "1d", 0.5, 0.5, 0.8171], ["Al", "1b", 0, 0.5, 0.3261]], "relaxed_in": "r²SCAN", "starting_structure": "a calculated one from the Alexandria database"}, "values": {"plasma_frequency_eV": 7.16, "rms_fermi_velocity_1e5_m_per_s": 11.0, "resistivity_times_mean_free_path_1e-16_ohm_m2": 11.1, "lowest_plasma_frequency_eV": 6.63, "highest_plasma_frequency_eV": 7.89, "resistivity_times_mean_free_path_along_best_axis_1e-16_ohm_m2": 9.56, "resistivity_times_mean_free_path_along_worst_axis_1e-16_ohm_m2": 12.6}, "ground_state": {"method": "r²SCAN", "program": "dft", "energy_above_hull_meV_per_atom": 43, "magnetic_order": "none"}, "notes_on_the_results": {"notes": ["The plasma frequency is 7.89 eV along b, 6.91 along a and 6.63 along c, with a root mean square of 7.16. On their own k-mesh, these sums have 0.25 states per eV and atom at the Fermi level.", "The resistivity times λ is 9.56 × 10⁻¹⁶ Ω m² along b, 11.6 along a and 12.6 along c, with a harmonic mean of 11.1."]}, "run_times": {"this_property": ["r²SCAN single point with band energies, 4 runs (4 atoms, 672 k-points): from 16 s (bands at 208 k-points) to 26 s (bands at 320 k-points) on 4 vCPUs (Intel Xeon), summing to 89 s.", "r²SCAN single point with band energies (4 atoms, 672 k-points, bands at 1,344 k-points): 26 s on 16 vCPUs (Intel Xeon).", "BoltzTraP2, band interpolation and Boltzmann transport, 3 runs (4 atoms, 5 bands): from 10 s (208 irreducible k-points) to 14 s (1,344 irreducible k-points) on 4 vCPUs (Intel Xeon), summing to 34 s.", "Together these used 15 vCPU-minutes."]}}